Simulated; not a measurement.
{"formula": "CuCoO3", "space_group": "R-3", "property": "band gap", "method": {"name": "HSE06, without phonons or spin–orbit coupling", "program": "dft", "known_error": "In our tests on nine magnetic oxides of copper, HSE06's gap was always wider than the measured one, by 1.4 eV on average."}, "notes": ["If this gap lies between the filled and the empty d levels of Co, HSE06 may overstate it, since in pyrite it sets such levels over 1 eV farther apart than GW does (Zhang and Jiang, 2021, Front. Chem. 9, 747972).", "Coordinates of k are in the reciprocal axes of the conventional cell.", "The remaining notes are on the crystal's structure and ground state.", "r²SCAN binds monovalent Cu in oxides too weakly against divalent Cu and the metal, by about 0.1 eV for each Cu atom in our test against measurement. So it makes Cu₂O unstable against CuO and Cu, though the real one is stable.", "r²SCAN+U can choose the wrong magnetic order, or give one to a crystal that really has none."], "caution": "The crystal's structure or ground state is in some doubt; see the notes after the results.", "values": {"band_gap_eV": 2.13, "gap_type": "indirect", "valence_top_at": "zone-boundary point k = (0.5, 0, 0.5)", "conduction_bottom_at": "zone-boundary point k = (0, 0.5, 1)", "least_direct_gap_eV": 2.31, "least_direct_gap_at": "zone-boundary point k = (0.5, 0, 0.5)", "sizes_of_the_largest_moments_within_atomic_spheres_μB": {"Cu": 1.05}}, "structure": {"cell": {"a": 4.849, "c": 13.228}, "sites": [["Cu", "6c", 0, 0, 0.1468], ["Co", "6c", 0, 0, 0.3441], ["O", "18f", 0.0096, 0.3091, 0.253]], "relaxed_in": "r²SCAN+U (U = 2.3 eV on Co)", "starting_structure": "a calculated one from the Open Quantum Materials Database"}, "ground_state": {"method": "r²SCAN+U", "program": "dft", "energy_above_hull_meV_per_atom": 40, "band_gap_eV": 1.01, "magnetic_order": "antiferromagnetic"}, "notes_on_the_results": {"notes": ["The remaining notes are on the crystal's structure and ground state.", "One compound that might be among its lowest competing phases, Cu₅Co₁₉O₃₂ (structure by analogy, space group R3m, with 56 atoms in its primitive cell), went uncalculated, so the energy above the hull may be too low."]}, "run_times": {"this_property": ["HSE06 single point with band energies (10 atoms, 98 k-points, bands at 5 k-points, spin-polarised): 42 s on 16 vCPUs (AMD EPYC)."]}}